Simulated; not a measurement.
{"material": "amorphous Ta₀.₈Y₀.₂O₂.₃ on GaN", "family": "amorphous insulators on GaN and silicon carbide", "design": {"channel": "GaN", "host": "Ta", "guest": "Y", "share": 0.2, "nitrogen": 0}, "what": "one periodic stack of amorphous Ta₀.₈Y₀.₂O₂.₃ and GaN(0001), with two interfaces", "formula": "Ga120Ta24Y6H18N120O78", "method": "Quenched from the melt with the learned potential PET-MAD, and partly relaxed in r²SCAN with the channel's inner planes held. The barriers use this stack's line-up, HSE06 edges for the channel, and dielectric-dependent PBE0 edges for the vibrating glass. The channel is two mirrored halves, whose backs are capped with hydrogen and face each other across a gap.", "check_against_measurements": {"summary": "Barriers for holes were compared with 18 photoemission values from three groups, mostly of simple oxides on GaN. A change of insulator within one group's values was 0.63 eV off, against 1.03 eV for predicting no change, but among the metal oxides alone it was hardly better than predicting no change. Barriers for electrons failed the same check (1.6 eV off, no better than no change), and oxynitrides, the interface's own dipole and the other properties are unchecked.", "properties": {"barrier for holes": {"bar": "missed, with an error in a change of 0.63 eV, where 0.5 was allowed and predicting no change gives 1.03", "least_change_taken_as_resolved": "0.65 eV"}}, "failed": {"barrier for electrons": "an error in a change of 1.63 eV, against a bar of 0.50 and 1.60 for predicting no change"}}, "known_limit": "Against 12 measured cases on GaN and SiC, ten of this method's conduction edges were within about 0.8 eV, as often high as low. MgO's was about 3 eV too low, and that of an oxide of Al and Ti 1.5 eV too high. So a change in the barrier for electrons between insulators was no better than predicting none.", "caveats": ["By our own rule, a cell is partly crystallised if its cations' strongest Bragg peak is over half a perfect crystal's. Glassy ones have 0.15 to 0.4 of it, and some lie between.", "The hybrid's gaps of these glasses can miss those of real films by about 2 eV either way. Silica's is 9.9 eV against a measured 8.9 (Afanas'ev and Stesmans, 2000), and MgO's barriers on GaN are 2.3 eV for holes and 0.1 for electrons, against a measured 1.2 and 2.8 (Supardan and colleagues, 2019)."], "against_photoemission": "This very pair wasn't compared. In the check's Ta₂O₅ on GaN, the insulator's conduction edge over the channel's valence edge is 0.78 eV above one group's measured value, and the barrier for holes is 0.44 eV above one group's measured value. This design may miss by another amount.", "quench_ps": 13.8, "partly_crystallised": false, "strongest_bragg_peak_of_the_cations": 0.238, "barriers_ev": {"electrons": 1.122, "holes": 1.293}, "r2scan_gap_at_one_k_point_ev": 2.383, "largest_force_left_ev_angstrom": 0.04, "structure_from_learned_potential": {"lattice_angstrom": [[9.567, 5.524, 0.0], [-9.567, 5.524, 0.0], [0.0, 0.0, 46.818]], "sites_fractional": [["Ga", 0.9951, 0.5058, 0.6014], ["Ga", 0.165, 0.8371, 0.5996], ["Ga", 0.0017, 0.0062, 0.5983], ["Ga", 0.168, 0.3411, 0.6003], ["Ga", 0.3281, 0.6695, 0.5995], ["Ga", 0.3358, 0.175, 0.6012], ["Ga", 0.5043, 0.5071, 0.5978], ["Ga", 0.6629, 0.838, 0.5998], ["Ga", 0.4978, 0.0042, 0.5986], ["Ga", 0.6693, 0.3378, 0.5992], ["Ga", 0.8337, 0.6762, 0.5977], ["Ga", 0.8319, 0.167, 0.598], ["N", 0.1615, 0.6685, 0.5856], ["N", 0.3311, 0.0064, 0.5866], ["N", 0.171, 0.1759, 0.5863], ["N", 0.3342, 0.5042, 0.5863], ["N", 0.494, 0.8347, 0.5855], ["N", 0.5024, 0.337, 0.5855], ["N", 0.667, 0.6753, 0.5849], ["N", 0.8321, 0.0013, 0.5851], ["N", 0.6678, 0.1712, 0.5854], ["N", 0.8318, 0.5057, 0.5857], ["N", 0.0029, 0.8422, 0.5846], ["N", 0.9994, 0.3391, 0.5868], ["Ga", 0.1656, 0.6666, 0.5442], ["Ga", 0.3326, 0.0009, 0.5444], ["Ga", 0.168, 0.1683, 0.5443], ["Ga", 0.3331, 0.5004, 0.5441], ["Ga", 0.4991, 0.833, 0.544], ["Ga", 0.5001, 0.3331, 0.544], ["Ga", 0.667, 0.6683, 0.5436], ["Ga", 0.833, 0.9995, 0.5437], ["Ga", 0.6668, 0.1674, 0.5437], ["Ga", 0.8336, 0.5005, 0.544], ["Ga", 0.001, 0.8348, 0.5435], ["Ga", 0.0003, 0.3348, 0.5445], ["N", 0.0, 0.5, 0.5302], ["N", 0.1667, 0.8333, 0.5302], ["N", 0.0, 0.0, 0.5302], ["N", 0.1667, 0.3333, 0.5302], ["N", 0.3333, 0.6667, 0.5302], ["N", 0.3333, 0.1667, 0.5302], ["N", 0.5, 0.5, 0.5302], ["N", 0.6667, 0.8333, 0.5302], ["N", 0.5, 0.0, 0.5302], ["N", 0.6667, 0.3333, 0.5302], ["N", 0.8333, 0.6667, 0.5302], ["N", 0.8333, 0.1667, 0.5302], ["Ga", 0.0, 0.5, 0.4883], ["Ga", 0.1667, 0.8333, 0.4883], ["Ga", 0.0, 0.0, 0.4883], ["Ga", 0.1667, 0.3333, 0.4883], ["Ga", 0.3333, 0.6667, 0.4883], ["Ga", 0.3333, 0.1667, 0.4883], ["Ga", 0.5, 0.5, 0.4883], ["Ga", 0.6667, 0.8333, 0.4883], ["Ga", 0.5, 0.0, 0.4883], ["Ga", 0.6667, 0.3333, 0.4883], ["Ga", 0.8333, 0.6667, 0.4883], ["Ga", 0.8333, 0.1667, 0.4883], ["N", 0.1667, 0.6667, 0.4747], ["N", 0.3333, 1.0, 0.4747], ["N", 0.1667, 0.1667, 0.4747], ["N", 0.3333, 0.5, 0.4747], ["N", 0.5, 0.8333, 0.4747], ["N", 0.5, 0.3333, 0.4747], ["N", 0.6667, 0.6667, 0.4747], ["N", 0.8333, 1.0, 0.4747], ["N", 0.6667, 0.1667, 0.4747], ["N", 0.8333, 0.5, 0.4747], ["N", 0.0, 0.8333, 0.4747], ["N", 1.0, 0.3333, 0.4747], ["Ga", 0.1667, 0.6667, 0.4329], ["Ga", 0.3333, 1.0, 0.4329], ["Ga", 0.1667, 0.1667, 0.4329], ["Ga", 0.3333, 0.5, 0.4329], ["Ga", 0.5, 0.8333, 0.4329], ["Ga", 0.5, 0.3333, 0.4329], ["Ga", 0.6667, 0.6667, 0.4329], ["Ga", 0.8333, 1.0, 0.4329], ["Ga", 0.6667, 0.1667, 0.4329], ["Ga", 0.8333, 0.5, 0.4329], ["Ga", 0.0, 0.8333, 0.4329], ["Ga", 1.0, 0.3333, 0.4329], ["N", 0.0, 0.5, 0.4192], ["N", 0.1667, 0.8333, 0.4192], ["N", 0.0, 0.0, 0.4192], ["N", 0.1667, 0.3333, 0.4192], ["N", 0.3333, 0.6667, 0.4192], ["N", 0.3333, 0.1667, 0.4192], ["N", 0.5, 0.5, 0.4192], ["N", 0.6667, 0.8333, 0.4192], ["N", 0.5, 0.0, 0.4192], ["N", 0.6667, 0.3333, 0.4192], ["N", 0.8333, 0.6667, 0.4192], ["N", 0.8333, 0.1667, 0.4192], ["Ga", 0.0, 0.5, 0.3774], ["Ga", 0.1667, 0.8333, 0.3774], ["Ga", 0.0, 0.0, 0.3774], ["Ga", 0.1667, 0.3333, 0.3774], ["Ga", 0.3333, 0.6667, 0.3774], ["Ga", 0.3333, 0.1667, 0.3774], ["Ga", 0.5, 0.5, 0.3774], ["Ga", 0.6667, 0.8333, 0.3774], ["Ga", 0.5, 0.0, 0.3774], ["Ga", 0.6667, 0.3333, 0.3774], ["Ga", 0.8333, 0.6667, 0.3774], ["Ga", 0.8333, 0.1667, 0.3774], ["N", 0.1667, 0.6667, 0.3637], ["N", 0.3333, 1.0, 0.3637], ["N", 0.1667, 0.1667, 0.3637], ["N", 0.3333, 0.5, 0.3637], ["N", 0.5, 0.8333, 0.3637], ["N", 0.5, 0.3333, 0.3637], ["N", 0.6667, 0.6667, 0.3637], ["N", 0.8333, 1.0, 0.3637], ["N", 0.6667, 0.1667, 0.3637], ["N", 0.8333, 0.5, 0.3637], ["N", 0.0, 0.8333, 0.3637], ["N", 1.0, 0.3333, 0.3637], ["H", 0.3333, 1.0, 0.3419], ["H", 0.1667, 0.1667, 0.3419], ["H", 0.3333, 0.5, 0.3419], ["H", 0.5, 0.8333, 0.3419], ["H", 0.6667, 0.6667, 0.3419], ["H", 0.6667, 0.1667, 0.3419], ["H", 0.8333, 0.5, 0.3419], ["H", 0.0, 0.8333, 0.3419], ["H", 1.0, 0.3333, 0.3419], ["Ga", 0.0067, 0.5014, 0.9993], ["Ga", 0.1671, 0.8318, 0.0019], ["Ga", 0.9991, 0.9944, 0.9997], ["Ga", 0.1704, 0.3327, 0.9989], ["Ga", 0.3327, 0.6653, 0.005], ["Ga", 0.3375, 0.1643, 0.9995], ["Ga", 0.5011, 0.4949, 0.9985], ["Ga", 0.6621, 0.8294, 0.9997], ["Ga", 0.4991, 0.9973, 0.0009], ["Ga", 0.6672, 0.3325, 0.9986], ["Ga", 0.8333, 0.6642, 0.0031], ["Ga", 0.8343, 0.1679, 0.9974], ["N", 0.1646, 0.665, 0.0154], ["N", 0.3336, 0.9985, 0.0143], ["N", 0.1679, 0.1643, 0.0119], ["N", 0.3361, 0.4966, 0.0139], ["N", 0.5008, 0.8325, 0.0156], ["N", 0.5026, 0.3315, 0.014], ["N", 0.6634, 0.6637, 0.0135], ["N", 0.8322, 0.9993, 0.0122], ["N", 0.6678, 0.1661, 0.0126], ["N", 0.8362, 0.4954, 0.0133], ["N", 0.0003, 0.8328, 0.0156], ["N", 0.0024, 0.3313, 0.0127], ["Ga", 0.1652, 0.6662, 0.0564], ["Ga", 0.3336, 0.0002, 0.0556], ["Ga", 0.167, 0.1664, 0.0546], ["Ga", 0.3341, 0.4983, 0.0555], ["Ga", 0.5011, 0.8341, 0.0563], ["Ga", 0.5008, 0.3333, 0.0552], ["Ga", 0.6652, 0.6661, 0.0553], ["Ga", 0.8332, 0.0003, 0.0545], ["Ga", 0.6674, 0.1671, 0.0547], ["Ga", 0.8337, 0.4984, 0.0552], ["Ga", 0.0003, 0.834, 0.0562], ["Ga", 0.0003, 0.3328, 0.0546], ["N", 0.0, 0.5, 0.0691], ["N", 0.1667, 0.8333, 0.0691], ["N", 0.0, 0.0, 0.0691], ["N", 0.1667, 0.3333, 0.0691], ["N", 0.3333, 0.6667, 0.0691], ["N", 0.3333, 0.1667, 0.0691], ["N", 0.5, 0.5, 0.0691], ["N", 0.6667, 0.8333, 0.0691], ["N", 0.5, 0.0, 0.0691], ["N", 0.6667, 0.3333, 0.0691], ["N", 0.8333, 0.6667, 0.0691], ["N", 0.8333, 0.1667, 0.0691], ["Ga", 0.0, 0.5, 0.1109], ["Ga", 0.1667, 0.8333, 0.1109], ["Ga", 0.0, 0.0, 0.1109], ["Ga", 0.1667, 0.3333, 0.1109], ["Ga", 0.3333, 0.6667, 0.1109], ["Ga", 0.3333, 0.1667, 0.1109], ["Ga", 0.5, 0.5, 0.1109], ["Ga", 0.6667, 0.8333, 0.1109], ["Ga", 0.5, 0.0, 0.1109], ["Ga", 0.6667, 0.3333, 0.1109], ["Ga", 0.8333, 0.6667, 0.1109], ["Ga", 0.8333, 0.1667, 0.1109], ["N", 0.1667, 0.6667, 0.1246], ["N", 0.3333, 1.0, 0.1246], ["N", 0.1667, 0.1667, 0.1246], ["N", 0.3333, 0.5, 0.1246], ["N", 0.5, 0.8333, 0.1246], ["N", 0.5, 0.3333, 0.1246], ["N", 0.6667, 0.6667, 0.1246], ["N", 0.8333, 1.0, 0.1246], ["N", 0.6667, 0.1667, 0.1246], ["N", 0.8333, 0.5, 0.1246], ["N", 0.0, 0.8333, 0.1246], ["N", 1.0, 0.3333, 0.1246], ["Ga", 0.1667, 0.6667, 0.1664], ["Ga", 0.3333, 1.0, 0.1664], ["Ga", 0.1667, 0.1667, 0.1664], ["Ga", 0.3333, 0.5, 0.1664], ["Ga", 0.5, 0.8333, 0.1664], ["Ga", 0.5, 0.3333, 0.1664], ["Ga", 0.6667, 0.6667, 0.1664], ["Ga", 0.8333, 1.0, 0.1664], ["Ga", 0.6667, 0.1667, 0.1664], ["Ga", 0.8333, 0.5, 0.1664], ["Ga", 0.0, 0.8333, 0.1664], ["Ga", 1.0, 0.3333, 0.1664], ["N", 0.0, 0.5, 0.1801], ["N", 0.1667, 0.8333, 0.1801], ["N", 0.0, 0.0, 0.1801], ["N", 0.1667, 0.3333, 0.1801], ["N", 0.3333, 0.6667, 0.1801], ["N", 0.3333, 0.1667, 0.1801], ["N", 0.5, 0.5, 0.1801], ["N", 0.6667, 0.8333, 0.1801], ["N", 0.5, 0.0, 0.1801], ["N", 0.6667, 0.3333, 0.1801], ["N", 0.8333, 0.6667, 0.1801], ["N", 0.8333, 0.1667, 0.1801], ["Ga", 0.0, 0.5, 0.2219], ["Ga", 0.1667, 0.8333, 0.2219], ["Ga", 0.0, 0.0, 0.2219], ["Ga", 0.1667, 0.3333, 0.2219], ["Ga", 0.3333, 0.6667, 0.2219], ["Ga", 0.3333, 0.1667, 0.2219], ["Ga", 0.5, 0.5, 0.2219], ["Ga", 0.6667, 0.8333, 0.2219], ["Ga", 0.5, 0.0, 0.2219], ["Ga", 0.6667, 0.3333, 0.2219], ["Ga", 0.8333, 0.6667, 0.2219], ["Ga", 0.8333, 0.1667, 0.2219], ["N", 0.1667, 0.6667, 0.2356], ["N", 0.3333, 1.0, 0.2356], ["N", 0.1667, 0.1667, 0.2356], ["N", 0.3333, 0.5, 0.2356], ["N", 0.5, 0.8333, 0.2356], ["N", 0.5, 0.3333, 0.2356], ["N", 0.6667, 0.6667, 0.2356], ["N", 0.8333, 1.0, 0.2356], ["N", 0.6667, 0.1667, 0.2356], ["N", 0.8333, 0.5, 0.2356], ["N", 0.0, 0.8333, 0.2356], ["N", 1.0, 0.3333, 0.2356], ["H", 0.3333, 1.0, 0.2574], ["H", 0.1667, 0.1667, 0.2574], ["H", 0.3333, 0.5, 0.2574], ["H", 0.5, 0.8333, 0.2574], ["H", 0.6667, 0.6667, 0.2574], ["H", 0.6667, 0.1667, 0.2574], ["H", 0.8333, 0.5, 0.2574], ["H", 0.0, 0.8333, 0.2574], ["H", 1.0, 0.3333, 0.2574], ["O", 0.7311, 0.699, 0.7135], ["O", 0.3178, 0.6651, 0.9659], ["O", 0.5498, 0.7484, 0.7448], ["Ta", 0.989, 0.7185, 0.6621], ["O", 0.6409, 0.4771, 0.909], ["O", 0.4636, 0.8402, 0.6842], ["O", 0.5241, 0.4819, 0.692], ["O", 0.9788, 0.963, 0.9603], ["O", 0.7223, 0.9084, 0.692], ["O", 0.1961, 0.3612, 0.9592], ["O", 0.4628, 0.6936, 0.8426], ["Ta", 0.8026, 0.3499, 0.6765], ["O", 0.8345, 0.1525, 0.6381], ["O", 0.3666, 0.2212, 0.6408], ["Y", 0.9941, 0.2682, 0.8657], ["O", 0.1273, 0.7339, 0.8671], ["Ta", 0.8703, 0.905, 0.7095], ["Ta", 0.6125, 0.1328, 0.8776], ["O", 0.6069, 0.3204, 0.6914], ["O", 0.8405, 0.1789, 0.7671], ["O", 0.1441, 0.8191, 0.6385], ["O", 0.5375, 0.5144, 0.6365], ["Ta", 0.8772, 0.3229, 0.7943], ["O", 0.3352, 0.2724, 0.9101], ["Y", 0.2573, 0.145, 0.8232], ["Ta", 0.522, 0.3667, 0.6582], ["O", 0.8312, 0.4109, 0.7158], ["O", 0.0667, 0.4148, 0.9077], ["O", 0.7075, 0.0017, 0.8574], ["Ta", 0.4997, 0.3178, 0.937], ["O", 0.4798, 0.9579, 0.9627], ["O", 0.7347, 0.8969, 0.7976], ["Ta", 0.3435, 0.5131, 0.827], ["O", 0.9317, 0.6432, 0.9148], ["O", 0.1708, 0.703, 0.8151], ["Y", 0.514, 0.6837, 0.6995], ["O", 0.9866, 0.8423, 0.6902], ["O", 0.1399, 0.1803, 0.8582], ["Ta", 0.741, 0.5414, 0.7787], ["O", 0.4476, 0.9317, 0.8695], ["Ta", 0.6956, 0.5046, 0.7136], ["O", 0.0673, 0.0842, 0.7971], ["Y", 0.8496, 0.3554, 0.9317], ["O", 0.8025, 0.2248, 0.8921], ["O", 0.9326, 0.4314, 0.8339], ["O", 0.905, 0.6489, 0.8045], ["Ta", 0.6068, 0.9705, 0.663], ["O", 0.365, 0.583, 0.7896], ["O", 0.5108, 0.0193, 0.6371], ["O", 0.365, 0.6209, 0.9177], ["O", 0.5438, 0.1908, 0.9082], ["O", 0.148, 0.349, 0.6417], ["Ta", 0.9879, 0.7982, 0.9421], ["O", 0.5019, 0.4583, 0.9599], ["O", 0.6377, 0.6257, 0.7914], ["Ta", 0.9922, 0.6197, 0.8358], ["O", 0.0197, 0.0563, 0.6366], ["O", 0.9153, 0.1959, 0.8174], ["O", 0.2828, 0.6353, 0.6377], ["O", 0.6027, 0.4387, 0.7494], ["Ta", 0.5826, 0.8318, 0.8707], ["Ta", 0.1593, 0.5293, 0.6664], ["Ta", 0.4597, 0.8092, 0.941], ["O", 0.8156, 0.5519, 0.6785], ["O", 0.1406, 0.8229, 0.9633], ["O", 0.8626, 0.6159, 0.7468], ["O", 0.9738, 0.5087, 0.6415], ["O", 0.8949, 0.9669, 0.7478], ["O", 0.6716, 0.3438, 0.64], ["O", 0.6702, 0.3368, 0.9583], ["Ta", 0.1948, 0.5003, 0.9377], ["O", 0.7045, 0.1568, 0.6819], ["Ta", 0.2909, 0.8372, 0.789], ["O", 0.2765, 0.5401, 0.695], ["Ta", 0.8963, 0.0554, 0.7852], ["O", 0.643, 0.8564, 0.6379], ["O", 0.8435, 0.6704, 0.9647], ["Ta", 0.5542, 0.7453, 0.7827], ["O", 0.0182, 0.4596, 0.774], ["O", 0.8385, 0.1783, 0.9576], ["O", 0.6035, 0.8982, 0.9098], ["O", 0.8512, 0.6206, 0.8599], ["Ta", 0.2633, 0.8884, 0.8856], ["Ta", 0.1781, 0.1255, 0.894], ["O", 0.0936, 0.6395, 0.6876], ["O", 0.1756, 0.4433, 0.8439], ["Ta", 0.9942, 0.18, 0.6587], ["O", 0.8495, 0.8189, 0.9153], ["O", 0.3852, 0.3723, 0.8247], ["O", 0.1426, 0.9429, 0.9097], ["O", 0.6316, 0.8273, 0.9604], ["O", 0.2783, 0.0533, 0.8657], ["O", 0.983, 0.3464, 0.6802], ["O", 0.8622, 0.7141, 0.6356], ["O", 0.0164, 0.1271, 0.906], ["O", 0.3196, 0.8334, 0.918], ["O", 0.7334, 0.3723, 0.7912], ["Y", 0.828, 0.9968, 0.9338], ["Y", 0.041, 0.5831, 0.7346], ["O", 0.9906, 0.0945, 0.6936], ["O", 0.2102, 0.7712, 0.7541], ["O", 0.3766, 0.1745, 0.9611], ["O", 0.0355, 0.4986, 0.9594], ["O", 0.6705, 0.7262, 0.8758], ["Ta", 0.7757, 0.6442, 0.8943], ["O", 0.4733, 0.8633, 0.791], ["O", 0.2969, 0.0, 0.7983], ["O", 0.6144, 0.2267, 0.8476]]}, "structure_after_r2scan": {"lattice_angstrom": [[9.567, 5.524, 0.0], [-9.567, 5.524, 0.0], [0.0, 0.0, 46.818]], "sites_fractional": [["Ga", 0.9976, 0.504, 0.6012], ["Ga", 0.1669, 0.8353, 0.5995], ["Ga", 0.0029, 0.0043, 0.598], ["Ga", 0.1698, 0.3389, 0.6], ["Ga", 0.3301, 0.6678, 0.5993], ["Ga", 0.3372, 0.1729, 0.6009], ["Ga", 0.5063, 0.5053, 0.5979], ["Ga", 0.6645, 0.8365, 0.5996], ["Ga", 0.4998, 0.0026, 0.5988], ["Ga", 0.6717, 0.3364, 0.5988], ["Ga", 0.8358, 0.6743, 0.5979], ["Ga", 0.8341, 0.1657, 0.598], ["N", 0.1637, 0.6672, 0.5855], ["N", 0.3331, 0.0048, 0.5866], ["N", 0.1726, 0.1743, 0.5861], ["N", 0.3363, 0.5025, 0.5862], ["N", 0.4959, 0.8336, 0.5854], ["N", 0.5042, 0.3354, 0.5854], ["N", 0.6692, 0.6737, 0.5851], ["N", 0.8335, 0.0, 0.585], ["N", 0.6696, 0.1694, 0.5854], ["N", 0.8343, 0.5046, 0.5856], ["N", 0.0046, 0.8404, 0.5847], ["N", 0.0015, 0.3376, 0.5866], ["Ga", 0.1658, 0.6665, 0.5442], ["Ga", 0.3329, 0.0007, 0.5444], ["Ga", 0.1682, 0.1682, 0.5442], ["Ga", 0.3335, 0.5002, 0.5441], ["Ga", 0.4993, 0.833, 0.544], ["Ga", 0.5004, 0.333, 0.5439], ["Ga", 0.6673, 0.6682, 0.5437], ["Ga", 0.833, 0.9994, 0.5436], ["Ga", 0.667, 0.1671, 0.5437], ["Ga", 0.8339, 0.5006, 0.544], ["Ga", 0.0011, 0.8345, 0.5436], ["Ga", 0.0005, 0.3346, 0.5444], ["N", 0.0, 0.5, 0.5302], ["N", 0.1667, 0.8333, 0.5302], ["N", 0.0, 0.0, 0.5302], ["N", 0.1667, 0.3333, 0.5302], ["N", 0.3333, 0.6667, 0.5302], ["N", 0.3333, 0.1667, 0.5302], ["N", 0.5, 0.5, 0.5302], ["N", 0.6667, 0.8333, 0.5302], ["N", 0.5, 0.0, 0.5302], ["N", 0.6667, 0.3333, 0.5302], ["N", 0.8333, 0.6667, 0.5302], ["N", 0.8333, 0.1667, 0.5302], ["Ga", 0.0, 0.5, 0.4883], ["Ga", 0.1667, 0.8333, 0.4883], ["Ga", 0.0, 0.0, 0.4883], ["Ga", 0.1667, 0.3333, 0.4883], ["Ga", 0.3333, 0.6667, 0.4883], ["Ga", 0.3333, 0.1667, 0.4883], ["Ga", 0.5, 0.5, 0.4883], ["Ga", 0.6667, 0.8333, 0.4883], ["Ga", 0.5, 0.0, 0.4883], ["Ga", 0.6667, 0.3333, 0.4883], ["Ga", 0.8333, 0.6667, 0.4883], ["Ga", 0.8333, 0.1667, 0.4883], ["N", 0.1667, 0.6667, 0.4747], ["N", 0.3333, 1.0, 0.4747], ["N", 0.1667, 0.1667, 0.4747], ["N", 0.3333, 0.5, 0.4747], ["N", 0.5, 0.8333, 0.4747], ["N", 0.5, 0.3333, 0.4747], ["N", 0.6667, 0.6667, 0.4747], ["N", 0.8333, 1.0, 0.4747], ["N", 0.6667, 0.1667, 0.4747], ["N", 0.8333, 0.5, 0.4747], ["N", 0.0, 0.8333, 0.4747], ["N", 1.0, 0.3333, 0.4747], ["Ga", 0.1667, 0.6667, 0.4329], ["Ga", 0.3333, 1.0, 0.4329], ["Ga", 0.1667, 0.1667, 0.4329], ["Ga", 0.3333, 0.5, 0.4329], ["Ga", 0.5, 0.8333, 0.4329], ["Ga", 0.5, 0.3333, 0.4329], ["Ga", 0.6667, 0.6667, 0.4329], ["Ga", 0.8333, 1.0, 0.4329], ["Ga", 0.6667, 0.1667, 0.4329], ["Ga", 0.8333, 0.5, 0.4329], ["Ga", 0.0, 0.8333, 0.4329], ["Ga", 1.0, 0.3333, 0.4329], ["N", 0.0, 0.5, 0.4192], ["N", 0.1667, 0.8333, 0.4192], ["N", 0.0, 0.0, 0.4192], ["N", 0.1667, 0.3333, 0.4192], ["N", 0.3333, 0.6667, 0.4192], ["N", 0.3333, 0.1667, 0.4192], ["N", 0.5, 0.5, 0.4192], ["N", 0.6667, 0.8333, 0.4192], ["N", 0.5, 0.0, 0.4192], ["N", 0.6667, 0.3333, 0.4192], ["N", 0.8333, 0.6667, 0.4192], ["N", 0.8333, 0.1667, 0.4192], ["Ga", 0.0, 0.5, 0.3774], ["Ga", 0.1667, 0.8333, 0.3774], ["Ga", 0.0, 0.0, 0.3774], ["Ga", 0.1667, 0.3333, 0.3774], ["Ga", 0.3333, 0.6667, 0.3774], ["Ga", 0.3333, 0.1667, 0.3774], ["Ga", 0.5, 0.5, 0.3774], ["Ga", 0.6667, 0.8333, 0.3774], ["Ga", 0.5, 0.0, 0.3774], ["Ga", 0.6667, 0.3333, 0.3774], ["Ga", 0.8333, 0.6667, 0.3774], ["Ga", 0.8333, 0.1667, 0.3774], ["N", 0.1667, 0.6667, 0.3637], ["N", 0.3333, 1.0, 0.3637], ["N", 0.1667, 0.1667, 0.3637], ["N", 0.3333, 0.5, 0.3637], ["N", 0.5, 0.8333, 0.3637], ["N", 0.5, 0.3333, 0.3637], ["N", 0.6667, 0.6667, 0.3637], ["N", 0.8333, 1.0, 0.3637], ["N", 0.6667, 0.1667, 0.3637], ["N", 0.8333, 0.5, 0.3637], ["N", 0.0, 0.8333, 0.3637], ["N", 1.0, 0.3333, 0.3637], ["H", 0.3333, 1.0, 0.3419], ["H", 0.1667, 0.1667, 0.3419], ["H", 0.3333, 0.5, 0.3419], ["H", 0.5, 0.8333, 0.3419], ["H", 0.6667, 0.6667, 0.3419], ["H", 0.6667, 0.1667, 0.3419], ["H", 0.8333, 0.5, 0.3419], ["H", 0.0, 0.8333, 0.3419], ["H", 1.0, 0.3333, 0.3419], ["Ga", 0.0043, 0.4997, 0.9992], ["Ga", 0.1648, 0.8303, 0.0015], ["Ga", 0.9969, 0.9926, 0.9995], ["Ga", 0.1683, 0.3314, 0.999], ["Ga", 0.3306, 0.6638, 0.005], ["Ga", 0.3359, 0.1633, 0.9993], ["Ga", 0.4992, 0.4936, 0.9984], ["Ga", 0.6597, 0.8274, 0.9997], ["Ga", 0.4969, 0.9956, 0.0004], ["Ga", 0.6652, 0.3315, 0.9983], ["Ga", 0.8315, 0.6628, 0.0033], ["Ga", 0.8322, 0.1661, 0.9975], ["N", 0.1628, 0.6639, 0.0152], ["N", 0.3319, 0.997, 0.014], ["N", 0.1661, 0.1628, 0.0118], ["N", 0.3346, 0.4954, 0.0138], ["N", 0.4989, 0.8313, 0.0154], ["N", 0.5011, 0.3305, 0.0139], ["N", 0.6617, 0.6623, 0.0134], ["N", 0.8303, 0.9975, 0.0121], ["N", 0.6655, 0.1647, 0.0123], ["N", 0.8344, 0.4939, 0.0132], ["N", 0.9987, 0.8316, 0.0155], ["N", 0.0006, 0.3301, 0.0127], ["Ga", 0.1649, 0.6662, 0.0563], ["Ga", 0.3334, 1.0, 0.0554], ["Ga", 0.1668, 0.1661, 0.0545], ["Ga", 0.3339, 0.4983, 0.0555], ["Ga", 0.5008, 0.8341, 0.0563], ["Ga", 0.5007, 0.3333, 0.0551], ["Ga", 0.6649, 0.666, 0.0553], ["Ga", 0.8329, 0.0001, 0.0545], ["Ga", 0.6669, 0.1669, 0.0545], ["Ga", 0.8335, 0.4981, 0.0552], ["Ga", 0.0002, 0.8339, 0.0562], ["Ga", 1.0, 0.3327, 0.0547], ["N", 0.0, 0.5, 0.0691], ["N", 0.1667, 0.8333, 0.0691], ["N", 0.0, 0.0, 0.0691], ["N", 0.1667, 0.3333, 0.0691], ["N", 0.3333, 0.6667, 0.0691], ["N", 0.3333, 0.1667, 0.0691], ["N", 0.5, 0.5, 0.0691], ["N", 0.6667, 0.8333, 0.0691], ["N", 0.5, 0.0, 0.0691], ["N", 0.6667, 0.3333, 0.0691], ["N", 0.8333, 0.6667, 0.0691], ["N", 0.8333, 0.1667, 0.0691], ["Ga", 0.0, 0.5, 0.1109], ["Ga", 0.1667, 0.8333, 0.1109], ["Ga", 0.0, 0.0, 0.1109], ["Ga", 0.1667, 0.3333, 0.1109], ["Ga", 0.3333, 0.6667, 0.1109], ["Ga", 0.3333, 0.1667, 0.1109], ["Ga", 0.5, 0.5, 0.1109], ["Ga", 0.6667, 0.8333, 0.1109], ["Ga", 0.5, 0.0, 0.1109], ["Ga", 0.6667, 0.3333, 0.1109], ["Ga", 0.8333, 0.6667, 0.1109], ["Ga", 0.8333, 0.1667, 0.1109], ["N", 0.1667, 0.6667, 0.1246], ["N", 0.3333, 1.0, 0.1246], ["N", 0.1667, 0.1667, 0.1246], ["N", 0.3333, 0.5, 0.1246], ["N", 0.5, 0.8333, 0.1246], ["N", 0.5, 0.3333, 0.1246], ["N", 0.6667, 0.6667, 0.1246], ["N", 0.8333, 1.0, 0.1246], ["N", 0.6667, 0.1667, 0.1246], ["N", 0.8333, 0.5, 0.1246], ["N", 0.0, 0.8333, 0.1246], ["N", 1.0, 0.3333, 0.1246], ["Ga", 0.1667, 0.6667, 0.1664], ["Ga", 0.3333, 1.0, 0.1664], ["Ga", 0.1667, 0.1667, 0.1664], ["Ga", 0.3333, 0.5, 0.1664], ["Ga", 0.5, 0.8333, 0.1664], ["Ga", 0.5, 0.3333, 0.1664], ["Ga", 0.6667, 0.6667, 0.1664], ["Ga", 0.8333, 1.0, 0.1664], ["Ga", 0.6667, 0.1667, 0.1664], ["Ga", 0.8333, 0.5, 0.1664], ["Ga", 0.0, 0.8333, 0.1664], ["Ga", 1.0, 0.3333, 0.1664], ["N", 0.0, 0.5, 0.1801], ["N", 0.1667, 0.8333, 0.1801], ["N", 0.0, 0.0, 0.1801], ["N", 0.1667, 0.3333, 0.1801], ["N", 0.3333, 0.6667, 0.1801], ["N", 0.3333, 0.1667, 0.1801], ["N", 0.5, 0.5, 0.1801], ["N", 0.6667, 0.8333, 0.1801], ["N", 0.5, 0.0, 0.1801], ["N", 0.6667, 0.3333, 0.1801], ["N", 0.8333, 0.6667, 0.1801], ["N", 0.8333, 0.1667, 0.1801], ["Ga", 0.0, 0.5, 0.2219], ["Ga", 0.1667, 0.8333, 0.2219], ["Ga", 0.0, 0.0, 0.2219], ["Ga", 0.1667, 0.3333, 0.2219], ["Ga", 0.3333, 0.6667, 0.2219], ["Ga", 0.3333, 0.1667, 0.2219], ["Ga", 0.5, 0.5, 0.2219], ["Ga", 0.6667, 0.8333, 0.2219], ["Ga", 0.5, 0.0, 0.2219], ["Ga", 0.6667, 0.3333, 0.2219], ["Ga", 0.8333, 0.6667, 0.2219], ["Ga", 0.8333, 0.1667, 0.2219], ["N", 0.1667, 0.6667, 0.2356], ["N", 0.3333, 1.0, 0.2356], ["N", 0.1667, 0.1667, 0.2356], ["N", 0.3333, 0.5, 0.2356], ["N", 0.5, 0.8333, 0.2356], ["N", 0.5, 0.3333, 0.2356], ["N", 0.6667, 0.6667, 0.2356], ["N", 0.8333, 1.0, 0.2356], ["N", 0.6667, 0.1667, 0.2356], ["N", 0.8333, 0.5, 0.2356], ["N", 0.0, 0.8333, 0.2356], ["N", 1.0, 0.3333, 0.2356], ["H", 0.3333, 1.0, 0.2574], ["H", 0.1667, 0.1667, 0.2574], ["H", 0.3333, 0.5, 0.2574], ["H", 0.5, 0.8333, 0.2574], ["H", 0.6667, 0.6667, 0.2574], ["H", 0.6667, 0.1667, 0.2574], ["H", 0.8333, 0.5, 0.2574], ["H", 0.0, 0.8333, 0.2574], ["H", 1.0, 0.3333, 0.2574], ["O", 0.735, 0.6915, 0.712], ["O", 0.3134, 0.6613, 0.9659], ["O", 0.5441, 0.7298, 0.7434], ["Ta", 0.9954, 0.712, 0.6621], ["O", 0.6284, 0.4769, 0.9077], ["O", 0.4682, 0.8354, 0.6846], ["O", 0.5262, 0.4712, 0.6917], ["O", 0.9721, 0.9564, 0.9603], ["O", 0.7282, 0.9036, 0.6913], ["O", 0.19, 0.3567, 0.9593], ["O", 0.4532, 0.6856, 0.8439], ["Ta", 0.8083, 0.3437, 0.6764], ["O", 0.8388, 0.1502, 0.638], ["O", 0.3684, 0.2134, 0.6406], ["Y", 0.9856, 0.2554, 0.8651], ["O", 0.1244, 0.721, 0.8672], ["Ta", 0.8754, 0.8985, 0.7088], ["Ta", 0.6065, 0.1295, 0.8772], ["O", 0.6126, 0.3137, 0.6906], ["O", 0.8446, 0.1714, 0.766], ["O", 0.1493, 0.8157, 0.6384], ["O", 0.5407, 0.5078, 0.6364], ["Ta", 0.8794, 0.315, 0.7932], ["O", 0.3272, 0.2622, 0.9101], ["Y", 0.2548, 0.139, 0.823], ["Ta", 0.5247, 0.3587, 0.6578], ["O", 0.835, 0.402, 0.7156], ["O", 0.0606, 0.4061, 0.9077], ["O", 0.7019, 0.0015, 0.8567], ["Ta", 0.495, 0.3157, 0.9368], ["O", 0.478, 0.9541, 0.9622], ["O", 0.7284, 0.8849, 0.7964], ["Ta", 0.3393, 0.5048, 0.8279], ["O", 0.9226, 0.635, 0.9145], ["O", 0.1677, 0.701, 0.8146], ["Y", 0.5219, 0.6762, 0.6977], ["O", 0.9935, 0.8352, 0.6904], ["O", 0.1337, 0.1707, 0.8577], ["Ta", 0.7388, 0.5286, 0.7782], ["O", 0.443, 0.9295, 0.8694], ["Ta", 0.6981, 0.4959, 0.7131], ["O", 0.0612, 0.0698, 0.7974], ["Y", 0.843, 0.3466, 0.9314], ["O", 0.7966, 0.2178, 0.8919], ["O", 0.9283, 0.4219, 0.8332], ["O", 0.9008, 0.6363, 0.8038], ["Ta", 0.6096, 0.9649, 0.6632], ["O", 0.3638, 0.5692, 0.7899], ["O", 0.5142, 0.0144, 0.6373], ["O", 0.3593, 0.6149, 0.9178], ["O", 0.5437, 0.1927, 0.9082], ["O", 0.152, 0.3435, 0.6413], ["Ta", 0.9799, 0.7907, 0.942], ["O", 0.4972, 0.4561, 0.9597], ["O", 0.6343, 0.6123, 0.7902], ["Ta", 0.9886, 0.6102, 0.8355], ["O", 0.02, 0.05, 0.6362], ["O", 0.912, 0.1857, 0.8167], ["O", 0.2876, 0.6318, 0.6374], ["O", 0.6031, 0.4251, 0.7483], ["Ta", 0.5809, 0.8297, 0.87], ["Ta", 0.166, 0.5235, 0.6661], ["Ta", 0.4556, 0.8029, 0.9408], ["O", 0.8222, 0.5451, 0.6785], ["O", 0.1336, 0.8178, 0.9631], ["O", 0.8606, 0.6066, 0.7463], ["O", 0.9798, 0.5045, 0.6413], ["O", 0.8955, 0.9566, 0.7471], ["O", 0.6761, 0.3398, 0.6395], ["O", 0.6663, 0.3358, 0.958], ["Ta", 0.1878, 0.4944, 0.9376], ["O", 0.7102, 0.1507, 0.6821], ["Ta", 0.2886, 0.8335, 0.7883], ["O", 0.2859, 0.5329, 0.6937], ["Ta", 0.8926, 0.0434, 0.7845], ["O", 0.6457, 0.8508, 0.6379], ["O", 0.8378, 0.6638, 0.9648], ["Ta", 0.549, 0.7309, 0.7813], ["O", 0.0228, 0.4532, 0.7735], ["O", 0.8331, 0.1721, 0.9576], ["O", 0.5986, 0.891, 0.9093], ["O", 0.8491, 0.6148, 0.8593], ["Ta", 0.2562, 0.879, 0.8855], ["Ta", 0.1712, 0.1159, 0.8935], ["O", 0.1005, 0.6332, 0.6875], ["O", 0.1674, 0.4319, 0.843], ["Ta", 0.998, 0.1748, 0.6585], ["O", 0.8404, 0.8106, 0.9155], ["O", 0.3843, 0.3663, 0.8268], ["O", 0.1334, 0.932, 0.909], ["O", 0.6267, 0.8213, 0.9603], ["O", 0.2716, 0.044, 0.8655], ["O", 0.9897, 0.3416, 0.6801], ["O", 0.8668, 0.7064, 0.6359], ["O", 0.0074, 0.1158, 0.9051], ["O", 0.3151, 0.8274, 0.9178], ["O", 0.7321, 0.3581, 0.7898], ["Y", 0.8227, 0.9912, 0.9337], ["Y", 0.0421, 0.5781, 0.7346], ["O", 0.9969, 0.0882, 0.6932], ["O", 0.2035, 0.7688, 0.7537], ["O", 0.3733, 0.1721, 0.9609], ["O", 0.0293, 0.4939, 0.9592], ["O", 0.6775, 0.7327, 0.8734], ["Ta", 0.7708, 0.6397, 0.8933], ["O", 0.4659, 0.8476, 0.7893], ["O", 0.3016, 0.999, 0.798], ["O", 0.6108, 0.2266, 0.8477]]}, "definitions": "The barrier for holes is the channel's valence edge less the insulator's, and that for electrons is the insulator's conduction edge less the channel's. By our own rule, the glass's valence edge passes over one filled level for every 20 anions, which in oxides usually puts it 0.2 to 0.7 eV under the highest, and with nitrogen can put it further. Its conduction edge passes over up to as many empty levels that are spread over fewer than ten atoms.", "run_times": ["r²SCAN and HSE06 on the channel's crystal (4 atoms): 11 s on 16 vCPUs (Intel Xeon).", "melt, quench and vibrations of the glass with PET-MAD, 6 runs (99 atoms): 1,159 to 2,492 s each on 4 vCPUs (AMD EPYC, Intel Xeon).", "r²SCAN relaxation of the glass in the DFT code, 6 runs (99 atoms): 208 to 518 s each on 16 vCPUs (AMD EPYC, Intel Xeon).", "levels of the glass in the DFT code, once with HSE06 and twice with dielectric-dependent PBE0, 6 runs (99 atoms): 199 to 825 s each on 16 vCPUs (AMD EPYC, Intel Xeon).", "melt and quench of the insulator on the channel with PET-MAD, 10 runs (276 atoms): 1,174 to 1,927 s each on 16 vCPUs (AMD EPYC).", "r²SCAN relaxation of the stack in the DFT code, 10 runs (366 atoms): 521 to 1,142 s each on 16 vCPUs (Intel Xeon)."]}